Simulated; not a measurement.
{"formula": "Rb4Ni3F10", "space_group": "I4/mmm", "property": "electric field gradients and quadrupole couplings", "method": {"name": "r²SCAN+U (U = 2.4 eV on Ni)", "program": "our DFT code", "known_error": "In our tests on 74 crystals, none a known magnet or with a U, 83 quadrupole couplings lay typically 10% from the measured ones, but small ones can be far off, and in four salts with nearly degenerate d orbitals Fe's Mössbauer splittings were mostly 1.6 to 3 times too large."}, "notes": ["The gradients are for atoms at rest. Vzz is the tensor's principal value of largest size. A coupling is the size of eQVzz/h, for the isotope's tabulated quadrupole moment Q (Stone, IAEA, INDC(NDS)-0833, 2021). A site's number counts its element's sites in the structure's order.", "The gradients are those of the magnetic state, whose order, uneven filling of the orbitals or slight distortion can give a site a gradient or an asymmetry that the structure's symmetry forbids. Where it makes a site's atoms differ, the largest is given. An NQR line leaves out the hyperfine field of that order, which would split it.", "The remaining notes are on the crystal's structure and ground state.", "In our tests on five chlorides and bromides, the gap in r²SCAN with a U was up to 1.5 eV too narrow. We have tested no fluoride, whose gap may be several eV too narrow.", "r²SCAN+U can choose the wrong magnetic order, or give one to a crystal that really has none."], "caution": "Some of these results are doubtful; see the notes after them.", "structure": {"cell": {"a": 4.084, "c": 30.013}, "sites": [["Rb", "4e", 0, 0, 0.2974], ["Rb", "4e", 0, 0, 0.4322], ["Ni", "2a", 0, 0, 0], ["Ni", "4e", 0, 0, 0.136], ["F", "4c", 0, 0.5, 0], ["F", "4e", 0, 0, 0.0679], ["F", "4e", 0, 0, 0.2026], ["F", "8g", 0, 0.5, 0.136]], "relaxed_in": "r²SCAN+U (U = 2.4 eV on Ni)", "starting_structure": "a calculated one from the Alexandria database"}, "values": {"sites": {"Rb1": {"Vzz_1e21_V_per_m2": 0.049, "asymmetry": 0.0, "Vzz_axis": "along c (towards a neighbouring F)", "isotope": "87Rb", "quadrupole_coupling_size_MHz": 0.157, "highest_NQR_line_MHz": 0.078}, "Rb2": {"Vzz_1e21_V_per_m2": 0.169, "asymmetry": 0.0, "Vzz_axis": "along c", "isotope": "87Rb", "quadrupole_coupling_size_MHz": 0.546, "highest_NQR_line_MHz": 0.273}, "Ni1": {"Vzz_1e21_V_per_m2": -0.26, "asymmetry": 0.0, "isotope": "61Ni", "quadrupole_coupling_size_MHz": 1.02, "highest_NQR_line_MHz": 0.512}, "Ni2": {"Vzz_1e21_V_per_m2": -1.7, "asymmetry": 0.0, "isotope": "61Ni", "quadrupole_coupling_size_MHz": 6.66, "highest_NQR_line_MHz": 3.33}, "F1": {"Vzz_1e21_V_per_m2": 11.5, "asymmetry": 0.0}, "F2": {"Vzz_1e21_V_per_m2": 11.4, "asymmetry": 0.0}, "F3": {"Vzz_1e21_V_per_m2": 6.45, "asymmetry": 0.0}, "F4": {"Vzz_1e21_V_per_m2": 11.0, "asymmetry": 0.02}}}, "ground_state": {"method": "r²SCAN+U", "program": "our DFT code", "energy_above_hull_meV_per_atom": 0, "magnetic_order": "antiferromagnetic"}, "notes_on_the_results": {"notes": ["The gradient at Ni1 and Ni2 is less sure than the known error says. In our repeats of gradients over 0.3 × 10²¹ V/m² that passed our other checks, our DFT code's and VASP's sizes differed by over a quarter at 17 of 48 sites of Ni and 12 of 44 of Ir, against 4% of all others."]}, "run_times": {"this_property": ["Our DFT code, r²SCAN+U single point with electric field gradients (34 atoms, 80 k-points, spin-polarised): 2.4 min on 16 vCPUs (Intel Xeon)."]}}